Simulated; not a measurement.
{"title": "Si₄H₁₀(g) → Si₂H₅* + Si₂H₅*, at the two atoms of one dimer (bare Si and bare Si) on otherwise H-covered Si(001)-2×1", "sort": "dissociative adsorption", "process": "epitaxy on Si from the vapour, or its doping, pretreatment or contamination", "equation": "Si₄H₁₀(g) → Si₂H₅* + Si₂H₅*", "surface": "H-covered Si(001)-2×1: rows of dimers, eight to a cell. Each dangling bond bears H, except at the reacting site. The site is the two atoms of one dimer (Si and Si), which are bare. What it costs to uncover a site isn't counted. In the equation, * marks a group on the surface.", "molecules": ["n-tetrasilane"], "series": [{"series": "dissociative adsorption, as the reaction changes (crystal: Si; face: (001)-2×1; cover of the other sites: H; at the two atoms of one dimer (bare Si and bare Si))", "what_changes": "the reaction", "here": "Si₄H₁₀(g) → Si₂H₅* + Si₂H₅*"}, {"series": "dissociative adsorption, as the crystal changes (reaction: Si₄H₁₀(g) → Si₂H₅* + Si₂H₅*; face: (001)-2×1; cover of the other sites: H; site: the two atoms of one dimer)", "what_changes": "the crystal", "here": "Si, at the two atoms of one dimer (bare Si and bare Si)"}, {"series": "dissociative adsorption, as the face changes (reaction: Si₄H₁₀(g) → Si₂H₅* + Si₂H₅*; crystal: Si; cover of the other sites: H)", "what_changes": "the face", "here": "(001)-2×1, at the two atoms of one dimer (bare Si and bare Si)"}, {"series": "dissociative adsorption, as the cover of the other sites changes (reaction: Si₄H₁₀(g) → Si₂H₅* + Si₂H₅*; crystal: Si; face: (001)-2×1; at the two atoms of one dimer (bare Si and bare Si))", "what_changes": "the cover of the other sites", "here": "H"}, {"series": "dissociative adsorption, as the site changes (reaction: Si₄H₁₀(g) → Si₂H₅* + Si₂H₅*; crystal: Si; face: (001)-2×1; cover of the other sites: H)", "what_changes": "the site", "here": "at the two atoms of one dimer (bare Si and bare Si)"}], "method": {"slab": "The slab has 7 atomic layers, and was built at the bulk's r²SCAN+rVV10 lattice constants. Its lowest two layers are held, as is the underside's ending of H. The top's reconstruction and cover were chosen, and weren't tested against others. For this record DFT relaxed all but the 64 held atoms of the slab's 158 (Si₁₁₂H₄₆), in a periodic cell of 15.37 by 15.37 Å at 90° (2.36 nm²) that is 30 Å high.", "dft": "Plane-wave PAW DFT in our DFT code, with a cutoff of 510 eV (around which the plane waves fade out), the single k-point (0.25, 0.25), Gaussian smearing of 0.02 eV and a dipole correction. Each gas is one molecule in a box, at the same cutoff. Structures were converged on r²SCAN+rVV10's own forces, to 0.03 eV/Å unless a doubt says otherwise, by our optimiser, in which a learned potential only chooses the next point. Each energy is then a single point with a search for lower electronic states, magnetic ones included. The values in HSE06-D3(BJ), rev-vdW-DF2 and RPBE are such single points on r²SCAN+rVV10's structures, and not those methods' own minima or saddles. RPBE has no dispersion term, so can put a state that dispersion binds, as it does a large adsorbed molecule, far too high.", "search": "Paths were searched with the potential PET-MAD (PET-MAD-S 1.6, learned from r²SCAN without spin), with D3(BJ) added. From 2 choices of reacting atoms it relaxed 112 poses with the bonds half made, tried to climb from 22 of them to saddles, and drove the bonds from 10 other starts, and found 11 paths, repeats included. 6 of the lowest paths were then tried in DFT. The record gives one that runs downhill from the gas if there is one, and otherwise the lowest, preferring those without side reactions. Each saddle has a negative curvature in DFT, and was followed down on both sides. A lower path, or another reaction altogether, may exist. Any barrier between the gas and the path's start wasn't searched for in DFT.", "clusters": "A value “on a cluster” is the slab's in HSE06-D3(BJ), plus the named method's less HSE06-D3(BJ)'s on H22Si13, which is cut from each structure around the reacting atoms, with H on its 12 cut bonds. A gas is its own cluster. Those runs are our DFT code's, all-electron and scalar-relativistic, with the functionals in x2c-TZVPPall with added diffuse functions, and with no counterpoise correction. Whatever the cluster leaves out, such as most of a molecule's binding by dispersion, stays the hybrid's. As a test of the cut, the change from r²SCAN+rVV10 to HSE06-D3(BJ) in the barrier differs by 0.02 eV between cluster and slab, or 3% of that value.", "zero_point_terms": "They are harmonic, from the vibrations of 20 atoms at and around the reacting bonds, with all the others held. Each is for r²SCAN+rVV10's own states, and needn't suit a method whose value is between others.", "warnings": "The optimiser's points go through the program's interface for dynamics, which can warn of a trajectory's energy whenever the search jumps to an unrelated structure. A real change of electronic state at a given structure shows against its single point, and is then listed as a doubt."}, "known_errors": ["This sort of step missed our check against measurements. Against 3 measured activation energies of hydrides' and HCl's sticking on Si(001) and Ge(001), with zero-point terms added and the lowest of our mechanisms for each, r²SCAN+rVV10 was off by 0.33 eV on average (98% of their mean size), and too low in each. On the same structures the error was 0.26 eV (77%) in HSE06-D3(BJ), 0.21 eV (62%) in rev-vdW-DF2, 0.19 eV (57%) in RPBE. An apparent activation energy of sticking is only a rough measure of the saddle's energy from the gas.", "In 94 random steps of this kind, a second search with two to four times the tries found a path more than 0.1 eV lower, or one with no barrier, in 6, where barriers averaged 1.0 eV. Six slower ones hadn't ended, and neither search can find a mechanism that wasn't among its routes.", "On our structures, mostly of non-metals, VASP's single points repeated 133 of r²SCAN+rVV10's barriers to 0.008 eV on average (1% of their mean size), and 159 reaction energies to 0.012 eV (1%). A finer k-mesh moved such values by under 0.01 eV on average (under 1%), and by 0.17 eV at most.", "Energies are electronic ones, extrapolated to no smearing, with no zero-point, thermal or entropy terms and no spin–orbit coupling. They hold for this slab and coverage, and the slab's size wasn't varied for this case."], "doubts": ["Some of these results are doubtful; see the notes after them."], "reacting_bonds": {"site_and_mechanism": "Si₂H₅ goes to a surface Si atom and Si₂H₅ to the other", "bonds_to_form": ["Si159–Si11", "Si160–Si12"], "bonds_to_break": ["Si159–Si160"]}, "outcome": "One saddle was found on the path.", "values": [{"quantity": "barrier", "definition": "The energy of the saddle less that of the adsorbed complex. The path itself starts 0.05 eV above the latter, and no barrier between those two was calculated.", "eV": {"r²SCAN+rVV10": 0.58, "HSE06-D3(BJ)": 0.65, "rev-vdW-DF2": 0.57, "RPBE": 0.52, "ωB97M-V on a cluster": 0.77}, "agreement": "The slab's 3 methods with dispersion span 0.08 eV, or 14% of r²SCAN+rVV10's value.", "zero_point_term_to_add_eV": {"r²SCAN+rVV10": -0.05}}, {"quantity": "saddle's energy from the gas", "definition": "The energy of the saddle less that of the reactants apart. It's negative where the saddle lies below the gas's level.", "eV": {"r²SCAN+rVV10": -0.16, "HSE06-D3(BJ)": -0.45, "rev-vdW-DF2": -0.18, "RPBE": 0.86, "ωB97M-V on a cluster": -0.18}, "agreement": "The slab's 3 methods with dispersion agree on the sign, and span 0.29 eV, or 181% of r²SCAN+rVV10's value. RPBE, without dispersion, has the opposite sign to r²SCAN+rVV10.", "zero_point_term_to_add_eV": {"r²SCAN+rVV10": -0.03}}, {"quantity": "reverse barrier", "definition": "The energy of the saddle less that of the path's end.", "eV": {"r²SCAN+rVV10": 2.65, "HSE06-D3(BJ)": 2.7, "rev-vdW-DF2": 2.48, "RPBE": 2.38, "ωB97M-V on a cluster": 2.86}, "agreement": "The slab's 3 methods with dispersion span 0.22 eV, or 8% of r²SCAN+rVV10's value.", "zero_point_term_to_add_eV": {"r²SCAN+rVV10": -0.08}}, {"quantity": "largest rise", "definition": "Each method's own largest rise from one state to a later one, between the reactants and the products, among the states that it calculated. In r²SCAN+rVV10 it's from the adsorbed complex to the saddle.", "eV": {"r²SCAN+rVV10": 0.58, "HSE06-D3(BJ)": 0.65, "rev-vdW-DF2": 0.57, "RPBE": 0.86, "ωB97M-V on a cluster": 0.77}, "agreement": "The slab's 3 methods with dispersion span 0.08 eV, or 14% of r²SCAN+rVV10's value.", "zero_point_term_to_add_eV": {"r²SCAN+rVV10": -0.05}}, {"quantity": "adsorption energy", "definition": "The energy of the adsorbed complex less that of the reactants apart. It's negative where the gas binds, before it reacts. Only places near the reacting sites were searched.", "eV": {"r²SCAN+rVV10": -0.74, "HSE06-D3(BJ)": -1.1, "rev-vdW-DF2": -0.75, "RPBE": 0.33, "ωB97M-V on a cluster": -0.95}, "agreement": "The slab's 3 methods with dispersion agree on the sign, and span 0.36 eV, or 49% of r²SCAN+rVV10's value. RPBE, without dispersion, has the opposite sign to r²SCAN+rVV10.", "zero_point_term_to_add_eV": {"r²SCAN+rVV10": 0.03}}, {"quantity": "reaction energy", "definition": "The energy of the path's end less that of the reactants apart. It's negative where the step releases energy. The product is the minimum in which this path ends, and may not be the lowest.", "eV": {"r²SCAN+rVV10": -2.81, "HSE06-D3(BJ)": -3.16, "rev-vdW-DF2": -2.66, "RPBE": -1.52, "ωB97M-V on a cluster": -3.04}, "agreement": "The slab's 3 methods with dispersion agree on the sign, and span 0.50 eV, or 18% of r²SCAN+rVV10's value. RPBE, without dispersion, has the same sign as r²SCAN+rVV10.", "zero_point_term_to_add_eV": {"r²SCAN+rVV10": 0.05}}, {"quantity": "reaction energy to the lowest product found", "definition": "The same equation's energy, to the lowest product of a separate search over sites and conformers, which a learned potential proposed and DFT relaxed. No path to that product was calculated. This case's series take this value. Its route or site, before it relaxed: Si₂H₅ goes to a surface Si atom and Si₂H₅ to the other. In it Si11 is bonded to Si160, Si23, Si27 and Si12; Si12 is bonded to Si159, Si28, Si24 and Si11; Si159 is bonded to H172, H171, Si167 and Si12; Si160 is bonded to H165, H166, Si11 and Si161.", "eV": {"r²SCAN+rVV10": -2.87, "HSE06-D3(BJ)": -3.2, "rev-vdW-DF2": -2.7, "RPBE": -1.56}, "agreement": "The slab's 3 methods with dispersion agree on the sign, and span 0.50 eV, or 17% of r²SCAN+rVV10's value. RPBE, without dispersion, has the same sign as r²SCAN+rVV10."}], "rate_constants": {"about": "log₁₀ of rates in s⁻¹ over one saddle at one site, by harmonic transition-state theory. Each takes its method's energies, and r²SCAN+rVV10's quantum vibrations of the atoms that the zero-point terms cover, with those under 50 cm⁻¹ raised to that. The spread is that of the methods with dispersion. It isn't the whole error, since tunnelling, other paths, anharmonic motion and the other atoms' entropy are left out. None is given where a barrier is too low for the theory, or from a molecule that the method binds by under 3kT. They haven't been checked against measurements, and aren't rates of growth or etching.", "tables": [{"of": "From the gas over the saddle. It's for a free site and an ideal gas at 1 Torr, and holds while adsorbed molecules mostly desorb again. None is given where they would mostly fill the site.", "rates": [{"celsius": 400, "log10_per_second": {"r²SCAN+rVV10": 1.0, "HSE06-D3(BJ)": 3.1, "rev-vdW-DF2": 1.1, "RPBE": -6.7, "ωB97M-V on a cluster": 1.1}, "spread_in_decades": 2.1}, {"celsius": 600, "log10_per_second": {"r²SCAN+rVV10": 0.8, "HSE06-D3(BJ)": 2.5, "rev-vdW-DF2": 0.9, "RPBE": -5.1, "ωB97M-V on a cluster": 0.9}, "spread_in_decades": 1.7}, {"celsius": 800, "log10_per_second": {"r²SCAN+rVV10": 0.8, "HSE06-D3(BJ)": 2.1, "rev-vdW-DF2": 0.9, "RPBE": -4.0, "ωB97M-V on a cluster": 0.9}, "spread_in_decades": 1.3}, {"celsius": 1000, "log10_per_second": {"r²SCAN+rVV10": 0.8, "HSE06-D3(BJ)": 1.9, "rev-vdW-DF2": 0.8, "RPBE": -3.3, "ωB97M-V on a cluster": 0.9}, "spread_in_decades": 1.1}]}, {"of": "From the adsorbed complex over the saddle. The molecule can desorb instead, so this doesn't rank gases by how readily they react.", "rates": [{"celsius": 400, "log10_per_second": {"r²SCAN+rVV10": 9.1, "HSE06-D3(BJ)": 8.6, "rev-vdW-DF2": 9.2, "RPBE": null, "ωB97M-V on a cluster": 7.7}, "spread_in_decades": 1.5}, {"celsius": 600, "log10_per_second": {"r²SCAN+rVV10": 10.1, "HSE06-D3(BJ)": 9.7, "rev-vdW-DF2": 10.1, "RPBE": null, "ωB97M-V on a cluster": 9.0}, "spread_in_decades": 1.1}, {"celsius": 800, "log10_per_second": {"r²SCAN+rVV10": 10.7, "HSE06-D3(BJ)": 10.3, "rev-vdW-DF2": 10.7, "RPBE": null, "ωB97M-V on a cluster": 9.8}, "spread_in_decades": 0.9}, {"celsius": 1000, "log10_per_second": {"r²SCAN+rVV10": 11.1, "HSE06-D3(BJ)": 10.8, "rev-vdW-DF2": 11.1, "RPBE": null, "ωB97M-V on a cluster": 10.3}, "spread_in_decades": 0.8}]}, {"of": "Backwards from the path's end over the saddle.", "rates": [{"celsius": 400, "log10_per_second": {"r²SCAN+rVV10": -6.3, "HSE06-D3(BJ)": -6.7, "rev-vdW-DF2": -5.0, "RPBE": -4.3, "ωB97M-V on a cluster": -7.9}, "spread_in_decades": 2.9}, {"celsius": 600, "log10_per_second": {"r²SCAN+rVV10": -1.9, "HSE06-D3(BJ)": -2.2, "rev-vdW-DF2": -0.9, "RPBE": -0.3, "ωB97M-V on a cluster": -3.1}, "spread_in_decades": 2.2}, {"celsius": 800, "log10_per_second": {"r²SCAN+rVV10": 0.9, "HSE06-D3(BJ)": 0.7, "rev-vdW-DF2": 1.8, "RPBE": 2.2, "ωB97M-V on a cluster": 0.0}, "spread_in_decades": 1.8}, {"celsius": 1000, "log10_per_second": {"r²SCAN+rVV10": 2.9, "HSE06-D3(BJ)": 2.7, "rev-vdW-DF2": 3.6, "RPBE": 3.9, "ωB97M-V on a cluster": 2.0}, "spread_in_decades": 1.6}]}]}, "notes": ["HSE06-D3(BJ)'s values, and those on a cluster that build on them, are less sure, since the program warned of the surface before the step (dispersion reference change)."], "states": {"about": "All of these are r²SCAN+rVV10's, unless a key names another method. An atom's number is its place in the cell, and a bonded neighbour is any atom within about 1.3 times the sum of the covalent radii, which at a saddle can be a mere contact. Energies count from the surface before the step, with any arriving gas far away. An imaginary wavenumber is from DFT's curvature along a direction that the optimiser's model gave, so its size is a lower limit. Bader's charges are left out where their basins were doubtful, and on a slab with covalent bonds between like atoms, where their signs can mislead. Löwdin's are on another scale, and are too positive by the electrons that their orbitals miss, as their mean shows. A slab's gap and edges are those of the whole thin slab at its k-points, surface states and underside included, so they aren't the material's own. Those points omit Γ, so they can overstate even the slab's gap, and serve only to compare states. Where a molecule has no bound empty level, its LUMO is a state of its box. The dipole is the whole cell's, and is positive where its positive end is on top.", "in_order": [{"state": "the surface before the step", "is": "a minimum", "bonded_neighbours_Å": {"Si11": "Si12 2.30, Si23 2.38, Si27 2.38", "Si12": "Si11 2.30, Si28 2.33, Si24 2.33"}, "loewdin_charges_e": {"Si11": -0.14, "Si12": 0.22, "mean of all atoms": 0.04}, "gap_eV": {"r²SCAN+rVV10": 1.17, "HSE06-D3(BJ)": 1.56}, "band_edges_from_the_vacuum_eV": {"r²SCAN+rVV10": {"highest_filled": -5.15, "lowest_empty": -3.97}, "HSE06-D3(BJ)": {"highest_filled": -5.33, "lowest_empty": -3.77}}, "dipole_e_Å": 0.14}, {"state": "the arriving gas", "is": "a molecule of Si₄H₁₀", "lengths_Å": {"Si159–Si160": 2.34}, "bonded_neighbours_Å": {"Si159": "H171 1.49, H172 1.49, Si167 2.34, Si160 2.34", "Si160": "H165 1.49, H166 1.49, Si161 2.34, Si159 2.34"}, "loewdin_charges_e": {"Si159": 0.24, "Si160": 0.24, "mean of all atoms": 0.05}, "homo_lumo_gap_eV": {"r²SCAN+rVV10": 5.79, "HSE06-D3(BJ)": 6.35}}, {"state": "the adsorbed complex", "is": "a minimum off the path, the lowest that was found with the gas whole, which may lie at another site", "energy_eV": -0.74, "lengths_Å": {"Si159–Si160": 2.34, "H163–Si11": 1.78, "Si161–Si11": 3.11}, "bonded_neighbours_Å": {"Si11": "H163 1.78, Si27 2.34, Si23 2.34, Si12 2.36", "Si159": "H172 1.49, H171 1.50, Si167 2.34, Si160 2.34", "Si160": "H166 1.48, H165 1.49, Si161 2.33, Si159 2.34", "Si161": "H162 1.48, H164 1.49, H163 1.56, Si160 2.33", "H163": "Si161 1.56, Si11 1.78"}, "loewdin_charges_e": {"Si11": 0.25, "Si159": 0.24, "Si160": 0.25, "Si161": 0.49, "H163": -0.09, "mean of all atoms": 0.04}, "gap_eV": {"r²SCAN+rVV10": 1.45, "HSE06-D3(BJ)": 1.88}, "dipole_e_Å": 0.35, "other_bonds_since_the_reactants": "Si11–H163 formed"}, {"state": "the path's start", "is": "a minimum", "energy_eV": -0.69, "lengths_Å": {"Si159–Si11": 3.52, "Si160–Si12": 2.92, "Si159–Si160": 2.34}, "other_bonds_since_the_reactants": "Si12–H166 formed"}, {"state": "the saddle", "is": "a saddle", "energy_eV": -0.16, "lengths_Å": {"Si159–Si11": 2.61, "Si160–Si12": 2.66, "Si159–Si160": 2.46}, "angles_deg": {"Si160–Si159–Si11": 84, "Si159–Si160–Si12": 94}, "imaginary_wavenumber_per_cm": 184, "bonded_neighbours_Å": {"Si11": "Si27 2.38, Si23 2.39, Si12 2.43, Si159 2.61", "Si12": "H166 1.64, Si24 2.33, Si28 2.34, Si11 2.43, Si160 2.66", "Si159": "H172 1.49, H171 1.53, Si167 2.35, Si160 2.46, Si11 2.61", "Si160": "H165 1.49, H166 1.68, Si161 2.35, Si159 2.46, Si12 2.66"}, "loewdin_charges_e": {"Si11": -0.05, "Si12": 0.2, "Si159": 0.26, "Si160": 0.2, "mean of all atoms": 0.04}, "gap_eV": {"r²SCAN+rVV10": 1.28, "HSE06-D3(BJ)": 1.71}, "dipole_e_Å": 0.16, "other_bonds_since_the_reactants": "Si12–H166 formed"}, {"state": "the path's end", "is": "a minimum", "energy_eV": -2.81, "lengths_Å": {"Si159–Si11": 2.35, "Si160–Si12": 2.35, "Si159–Si160": 4.25}, "bonded_neighbours_Å": {"Si11": "Si159 2.35, Si27 2.37, Si23 2.37, Si12 2.42", "Si12": "Si160 2.35, Si24 2.35, Si28 2.36, Si11 2.42", "Si159": "H171 1.49, H172 1.49, Si167 2.35, Si11 2.35", "Si160": "H165 1.49, H166 1.49, Si161 2.34, Si12 2.35"}, "loewdin_charges_e": {"Si11": 0.02, "Si12": 0.02, "Si159": 0.24, "Si160": 0.24, "mean of all atoms": 0.04}, "gap_eV": {"r²SCAN+rVV10": 1.97, "HSE06-D3(BJ)": 2.42}, "dipole_e_Å": 0.23}]}, "structures": {"about": "Positions in Å of the reacting groups and the atoms that hold them, with the vacuum along +z. The slab is periodic in its plane, so two bonded atoms may be printed a cell apart. The minima and saddles are r²SCAN+rVV10's.", "the path's start": "Si11 8.24 7.70 15.24; Si12 10.55 7.68 14.71; Si23 7.81 5.84 13.81; Si24 11.42 5.73 13.74; Si27 7.80 9.55 13.80; Si28 11.42 9.65 13.75; Si159 9.30 8.75 18.43; Si160 10.82 7.20 17.57; Si161 12.89 6.89 18.64; H162 13.72 5.95 17.85; H163 13.59 8.20 18.77; H164 12.65 6.33 20.00; H165 10.23 5.89 17.22; H166 11.41 7.78 16.22; Si167 7.13 7.89 18.61; H168 6.18 8.66 17.78; H169 7.11 6.45 18.24; H170 6.70 8.00 20.04; H171 9.84 9.13 19.77; H172 9.39 9.96 17.57", "the saddle": "Si11 8.41 7.71 15.14; Si12 10.82 7.67 14.80; Si23 7.80 5.82 13.82; Si24 11.44 5.71 13.71; Si27 7.80 9.57 13.79; Si28 11.45 9.66 13.74; Si159 8.51 8.11 17.72; Si160 10.89 7.54 17.45; Si161 12.53 8.81 18.55; H162 13.67 7.98 19.04; H163 13.04 9.81 17.59; H164 11.91 9.51 19.70; H165 11.14 6.09 17.67; H166 11.84 7.59 16.08; Si167 6.22 7.62 17.60; H168 5.80 8.55 16.51; H169 6.02 6.24 17.08; H170 5.30 7.81 18.77; H171 8.89 7.77 19.16; H172 8.62 9.60 17.65", "the path's end": "Si11 8.43 7.69 15.03; Si12 10.85 7.67 14.98; Si23 7.80 5.77 13.78; Si24 11.41 5.76 13.72; Si27 7.81 9.60 13.78; Si28 11.44 9.60 13.77; Si159 7.71 7.75 17.27; Si160 11.94 7.32 17.03; Si161 12.77 9.25 18.05; H162 13.68 8.90 19.17; H163 13.54 10.03 17.04; H164 11.67 10.10 18.58; H165 11.06 6.56 17.97; H166 13.10 6.45 16.72; Si167 6.00 9.32 17.60; H168 5.51 9.80 16.28; H169 4.86 8.74 18.35; H170 6.52 10.49 18.35; H171 7.28 6.39 17.69; H172 8.87 8.13 18.12"}, "notes_on_the_results": {"doubts": ["Another proposed path, which might be lower, came to nothing in DFT. It reacted in another way first."]}, "run_times": ["relaxations with the learned potential PET-MAD and D3(BJ) (158 atoms): 36 s on 8 vCPUs (Intel Xeon).", "search for the step's paths with the learned potential PET-MAD and D3(BJ) (172 atoms): 7,102 s on 16 vCPUs (AMD EPYC).", "r²SCAN+rVV10 relaxation in our DFT code, with the learned potential PET-MAD choosing the steps, 7 runs (158 to 172 atoms): 60 to 323 s each on 16 vCPUs (AMD EPYC, Intel Xeon).", "r²SCAN+rVV10 single point in our DFT code, with a search for lower electronic states, 10 runs (158 to 172 atoms): 125 to 282 s each on 16 vCPUs (AMD EPYC, AMD EPYC 9755, Intel Xeon, Intel Xeon 6975P-C).", "r²SCAN+rVV10 relaxation of a molecule in our DFT code, with the learned potential PET-MAD choosing the steps (14 atoms): 49 s on 8 vCPUs (AMD EPYC).", "r²SCAN+rVV10 single point of a molecule in our DFT code, with a search for lower electronic states (14 atoms): 30 s on 8 vCPUs (AMD EPYC).", "r²SCAN+rVV10 search for saddles and their ends in our DFT code, with the learned potential PET-MAD choosing the steps, 2 runs (172 atoms): 1,761 to 17,155 s each on 16 vCPUs (Intel Xeon).", "search for the lowest product with the learned potential PET-MAD and D3(BJ) (172 atoms): 668 s on 16 vCPUs (AMD EPYC).", "rev-vdW-DF2 single point in our DFT code, with a search for lower electronic states, 2 runs (158 to 172 atoms): 91 to 168 s each on 16 vCPUs (AMD EPYC, Intel Xeon).", "RPBE single point in our DFT code, with a search for lower electronic states, 2 runs (158 to 172 atoms): 55 to 167 s each on 16 vCPUs (AMD EPYC, AMD EPYC 9755).", "HSE06-D3(BJ) single point in our DFT code, with a search for lower electronic states (172 atoms): 31 s on one H100.", "ωB97M-V single point in our DFT code, with a search for lower electronic states (172 atoms): 91 s on one H100.", "rev-vdW-DF2 single point of a molecule in our DFT code, with a search for lower electronic states (14 atoms): 22 s on 8 vCPUs (AMD EPYC).", "RPBE single point of a molecule in our DFT code, with a search for lower electronic states (14 atoms): 12 s on 8 vCPUs (AMD EPYC).", "HSE06-D3(BJ) single point of a molecule in our DFT code, with a search for lower electronic states (14 atoms): 49 s on 8 vCPUs (Intel Xeon).", "HSE06-D3(BJ) single point in our DFT code, with a search for lower electronic states (158 atoms): 1,035 s on 16 vCPUs (Intel Xeon).", "rev-vdW-DF2 single points on 3 structures in our DFT code, with a search for lower electronic states (172 atoms): 359 s on 16 vCPUs (Intel Xeon).", "RPBE single points on 3 structures in our DFT code, with a search for lower electronic states (172 atoms): 213 s on 16 vCPUs (AMD EPYC).", "HSE06-D3(BJ) single points on 3 structures in our DFT code, with a search for lower electronic states (172 atoms): 69 s on one H100.", "r²SCAN+rVV10 force constants by finite differences in our DFT code, 4 runs (158 to 172 atoms): 975 to 3,512 s each on 16 vCPUs (Intel Xeon).", "r²SCAN+rVV10 force constants by finite differences in our DFT code (14 atoms): 451 s on 8 vCPUs (AMD EPYC).", "single points of a molecule or a capped cluster in HSE06-D3(BJ), ωB97M-V, r²SCAN+rVV10, in a triple-zeta basis, in our DFT code, 5 runs (14 to 35 atoms): 12 to 129 s each on 8 vCPUs (AMD EPYC, Intel Xeon)."]}